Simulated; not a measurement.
{"formula": "Cs2Mn(CO3)2", "space_group": "R-3m", "property": "relaxed structure and formation energy", "method": {"name": "r²SCAN+U (U = 1.7 eV on Mn)", "program": "dft", "known_error": "On oxides and halides with a U in our tests, it missed measured formation enthalpies by 0.03 eV per atom and volumes by 1% on average. Its competing phases and elements may have used any of our builds. Put on one zero, their energies agreed within 0.13 meV per atom in nine of ten, but about one magnetic run in fifty ended in another state."}, "notes": ["A learned potential took the relaxation's first steps, and DFT finished it. No distortion of lower symmetry was looked for, except any that an order of spins or orbitals brings, so the crystal may be unstable against one.", "The hull is built from a list of measured and predicted phases of these elements, in the same method. Most of those were relaxed by a learned potential and then loosely by DFT, which in a few left the potential's cell as it was.", "The energies of the metals with a U, and of O₂, F₂ and Cl₂, each have a shift that is fitted to measured formation enthalpies.", "The formation energy is relative to bcc Cs, Mn's fitted energy, graphite and O₂'s fitted energy.", "Our list of phases has no other structure of this formula, so none was compared.", "Its gap is called direct or indirect in the zone of the magnetic cell, which is twice as large as the crystal's primitive cell and folds its bands.", "In our tests on oxides of divalent Mn or Ni, the gap in r²SCAN with a U was mostly too narrow, by up to 1.8 eV.", "r²SCAN+U can choose the wrong magnetic order, or give one to a crystal that really has none."], "structure": {"cell": {"a": 5.409, "c": 20.589}, "sites": [["Cs", "6c", 0, 0, 0.2152], ["Mn", "3a", 0, 0, 0], ["C", "6c", 0, 0, 0.3922], ["O", "18h", 0.1379, 0.8621, 0.6064]], "relaxed_in": "r²SCAN+U (U = 1.7 eV on Mn)", "before_relaxation": {"source": "a calculated one from the Alexandria database", "space_group": "R-3m", "cell": {"a": 5.436, "c": 21.883}, "sites": [["Cs", "6c", 0, 0, 0.2188], ["Mn", "3a", 0, 0, 0], ["C", "6c", 0, 0, 0.3903], ["O", "18h", 0.1385, 0.8615, 0.6082]]}}, "values": {"formation_energy_eV_per_atom": -1.873, "energy_above_hull_meV_per_atom": 37, "band_gap_eV": 4.56, "gap_is_direct": true, "least_direct_gap_eV": 4.56, "density_g_per_cm3": 4.21, "volume_Å3_per_atom": 15.81, "magnetic_order": "antiferromagnetic", "kind_of_order_is_decided_in_this_method": true, "net_moment_μB_per_formula_unit": 0.0, "dimensions_of_bonding": 3, "is_polar": false, "nearest_neighbours_Å": {"C–O": 1.29, "Mn–O": 2.21, "Cs–O": 2.97}, "neighbours": {"Cs": "9 O (6 at 2.97 and 3 at 3.68 Å) and 4 C (3 at 3.35 and 1 at 3.64 Å) [3 more O at 3.89 Å]", "Mn": "6 O at 2.21 Å [MnO₆ octahedron]", "C": "3 O at 1.29 Å and 4 Cs (3 at 3.35 and 1 at 3.64 Å)", "O": "1 C at 1.29 Å, 1 Mn at 2.21 Å (C–O–Mn 145°) and 3 Cs (2 at 2.97 and 1 at 3.68 Å)"}, "shortest_distances_of_other_pairs_Å": {"Cs–Cs": 3.71, "Cs–Mn": 3.96}, "lowest_mixture_of_other_formulas": [{"formula": "Cs2CO3", "space_group": "P2_1/c", "share_of_atoms": 0.545, "formation_energy_eV_per_atom": -1.956, "structure_is_from": "the Materials Project"}, {"formula": "MnCO3", "space_group": "R-3c", "share_of_atoms": 0.455, "formation_energy_eV_per_atom": -1.855, "structure_is_from": "the Materials Project"}], "energy_above_that_mixture_meV_per_atom": 37}, "notes_on_the_results": {"notes": ["Through its 6 O, Mn shares corners with 6 C. Through its 3 O, C shares corners with 3 Mn. That count leaves out Cs.", "The strongest bonds, judged by their lengths, form a three-dimensional network, which would be layers without the Cs–O bonds of 3.68 Å or more.", "Occupations of the d shells' natural orbitals, out of 1 for each spin, with U = 1.7 eV on Mn: Mn, majority 1.00 × 3, 0.99 × 2 and minority 0.07 × 2, 0.03 × 2, 0.02."]}, "run_times": {"relaxation_and_ground_state": ["The learned potential PET-OMat, first guess at the structure, which DFT may not use (11 atoms): 12 s on 4 vCPUs (AMD EPYC).", "r²SCAN+U single point, 10 runs (spin-polarised): from 7 s (11 atoms, 49 k-points, light settings) to 20 s (22 atoms, 32 k-points, light settings) on 4 vCPUs (Intel Xeon), summing to 2.1 min.", "r²SCAN+U single point (22 atoms, 128 k-points, spin-polarised): 11 s on 16 vCPUs (AMD EPYC).", "r²SCAN+U relaxation (11 atoms, 49 k-points, spin-polarised, 9 steps): 25 s on 4 vCPUs (Intel Xeon).", "r²SCAN+U relaxation (11 atoms, 108 k-points, spin-polarised, 2 steps): 7 s on 16 vCPUs (Intel Xeon).", "r²SCAN+U single point with band energies, 3 runs (22 atoms, 128 k-points, spin-polarised): from 16 s (bands at 20 k-points) to 31 s (bands at 29 k-points) on 16 vCPUs, summing to 70 s.", "Together these used 34 vCPU-minutes."]}}